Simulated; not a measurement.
{"formula": "CsFe2Se3", "space_group": "Cmcm", "property": "electronic permittivity and Born charges", "method": {"name": "HSE06 perturbation theory, with the ions held, on the structure from r²SCAN+rVV10, in its magnetic order and averaged over that order's domains", "program": "dft", "known_error": "In our tests of HSE06 on 15 magnetic insulators, beside four in which it gave no value or didn't finish, the electronic permittivity was typically 6% from the measured one, and no crystal's mean error was much over 10%, except in two compounds of Eu, whose values were 20 and 51% too high."}, "notes": ["The indices and the reflectance, at normal incidence, hold well below the gap and above the vibrations, and the polarisability is by Clausius and Mossotti's relation. A single permittivity is a mean over directions, and the single index and the reflectance follow from the mean electronic permittivity. The principal indices are listed lowest first, and the birefringence is their spread.", "Tensors have x along a and y in the plane of a and b, and a Born tensor is that of the atom at its site's listed position, with a row for each direction of the field. An element's sites are numbered in the structure's order.", "The structure's stability wasn't tested in HSE06.", "The remaining notes are on the crystal's structure and ground state.", "Without a U, the gap in r²SCAN+rVV10 of a compound with moments on an open d shell can be several times too narrow.", "r²SCAN+rVV10 can choose the wrong magnetic order, or give one to a crystal that really has none."], "caution": "Some of these results are doubtful; see the notes after them.", "structure": {"cell": {"a": 9.711, "b": 11.84, "c": 5.733}, "sites": [["Cs", "4c", 0, 0.1626, 0.25], ["Fe", "8e", 0.3615, 0, 0], ["Se", "4c", 0, 0.6225, 0.25], ["Se", "8g", 0.2295, 0.8874, 0.25]], "relaxed_in": "r²SCAN+rVV10", "starting_structure": "a calculated one from the Materials Project"}, "values": {"electronic_permittivity": 6.01, "refractive_index": 2.45, "principal_refractive_indices": [2.11, 2.495, 2.711], "birefringence": 0.601, "reflectance_below_the_gap": 0.177, "electronic_polarisability_Å3_per_formula_unit": 24.6, "electronic_permittivity_tensor": [[6.22, 0, 0], [0, 4.45, 0], [0, 0, 7.35]], "born_charges_e": [{"site": "Cs", "mean": 1.51, "tensor": [[1.75, 0, 0], [0, 1.45, 0], [0, 0, 1.33]]}, {"site": "Fe", "mean": 1.25, "tensor": [[0.41, 0, 0], [0, 0.74, -0.44], [0, -0.45, 2.59]]}, {"site": "Se1", "mean": -0.63, "tensor": [[0.91, 0, 0], [0, -0.6, 0], [0, 0, -2.19]]}, {"site": "Se2", "mean": -1.69, "tensor": [[-1.74, -1.28, 0], [-0.64, -1.17, 0], [0, 0, -2.16]]}]}, "ground_state": {"method": "r²SCAN+rVV10", "program": "dft", "energy_above_hull_meV_per_atom": 0, "magnetic_order": "antiferromagnetic"}, "notes_on_the_results": {"notes": ["Where the gap without exact exchange is narrow or closed, as it is here, HSE06's electronic permittivity can be far off."]}, "run_times": {"this_property": ["HSE06 single point (24 atoms, 12 k-points, spin-polarised): 49 s on 16 vCPUs (AMD EPYC).", "HSE06 DFPT permittivity and Born charges with their ground state (24 atoms, 12 k-points, further k-points of its own for the field's response, spin-polarised): 26 min on 32 vCPUs (Intel Xeon).", "Together these used 14 vCPU-hours."]}}